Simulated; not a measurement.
{"formula": "Ti2V2O7", "space_group": "C2/m", "property": "dielectric response", "method": {"name": "r²SCAN+U (U = 1.4 eV on Ti and 1 eV on V) finite displacements for the vibrations and the Born charges, by forces and Berry phases, and HSE06 perturbation theory for the electronic permittivity, at 0 K, in its magnetic order", "program": "dft", "known_error": "In our tests of this method on magnetic insulators in which HSE06 gave a value, most of them with a U, the electronic permittivity was typically 5% from the measured one (12 crystals, whose mean errors reached 10%), and the static one typically 7% (15, many measured at room temperature, whose mean errors reached 21%)."}, "notes": ["Perturbation theory here doesn't take r²SCAN with spin, so the electronic permittivity is HSE06's, on the same structure.", "The indices and the reflectance, at normal incidence, hold well below the gap and above the vibrations, and the polarisability is by Clausius and Mossotti's relation. A single permittivity is a mean over directions, and the single index and the reflectance follow from the mean electronic permittivity. The principal indices are listed lowest first, and the birefringence is their spread.", "Tensors have x along a and y in the plane of a and b, and a Born tensor is that of the atom at its site's listed position, with a row for each direction of the field. An element's sites are numbered in the structure's order.", "The listed frequencies are harmonic, at Γ and transverse, with each degenerate set given once, and a negative one is imaginary. Stability away from Γ wasn't calculated.", "The remaining notes are on the crystal's structure and ground state.", "In our tests on oxides, the gap in r²SCAN with a U missed measured ones by 0.5 eV on average, and was about as often too wide as too narrow.", "r²SCAN+U can choose the wrong magnetic order, or give one to a crystal that really has none."], "caution": "Some of these results are doubtful; see the notes after them.", "values": {"static_permittivity": null, "electronic_permittivity": 4.61, "ionic_permittivity": null, "refractive_index": 2.15, "principal_refractive_indices": [2.115, 2.116, 2.207], "birefringence": 0.091, "reflectance_below_the_gap": 0.133, "electronic_polarisability_Å3_per_formula_unit": 17.4, "static_permittivity_tensor": null, "electronic_permittivity_tensor": [[4.87, 0, -0.04], [0, 4.48, 0], [-0.04, 0, 4.48]], "born_charges_e": [{"site": "Ti", "mean": 5.18, "tensor": [[5.84, 0, -0.39], [0, 4.75, 0], [-0.59, 0, 4.95]]}, {"site": "V", "mean": 3.75, "tensor": [[4.29, 0, -0.06], [0, 3.54, 0], [0.36, 0, 3.41]]}, {"site": "O1", "mean": -2.95, "tensor": [[-6.3, 0, 1.68], [0, -0.95, 0], [2.04, 0, -1.61]]}, {"site": "O2", "mean": -2.61, "tensor": [[-2.47, 0, -1.17], [0, -1.95, 0], [-0.75, 0, -3.41]]}, {"site": "O3", "mean": -2.42, "tensor": [[-2.26, 0.18, 0.39], [0.36, -2.93, 1.61], [-0.02, 1.44, -2.08]]}], "infrared_active_frequencies_cm-1": [87, 127, 130, 241, 242, 314, 324, 376, 403, 422, 506, 527, 612, 645, 913], "permittivity_that_each_adds": null, "other_optical_frequencies_cm-1": [-56, 221, 233, 236, 301, 328, 336, 356, 426, 430, 446, 517, 639, 715, 795], "highest_polar_longitudinal_frequency_cm-1": 1047}, "structure": {"cell": {"a": 6.231, "b": 8.45, "c": 5.125, "beta": 98.86}, "sites": [["Ti", "4i", 0.2597, 0, 0.3989], ["V", "4g", 0, 0.3115, 0], ["O", "2c", 0, 0, 0.5], ["O", "4i", 0.4307, 0, 0.7421], ["O", "8j", 0.2333, 0.1845, 0.2061]], "relaxed_in": "r²SCAN+U (U = 1.4 eV on Ti and 1 eV on V)", "starting_structure": "a calculated one from the Alexandria database"}, "ground_state": {"method": "r²SCAN+U", "program": "dft", "energy_above_hull_meV_per_atom": 89, "magnetic_order": "antiferromagnetic"}, "notes_on_the_results": {"notes": ["The static permittivity is too unsure to count as a result. A vibration at Γ is imaginary, at 56i cm⁻¹, so in r²SCAN+U the crystal would distort, unless zero-point motion or heat holds it. The ions' response holds only at a minimum. Moving the atoms along the vibration at 56i cm⁻¹ would lower the space group to P-1. As calculated, the static permittivity would be 14.6 along b, and from 14.7 to 47.8 in the plane of a and c, with a mean of 25.7.", "The lowest optical vibration's kinetic energy is 55% O, 33% Ti and 11% V, and the highest one's 95% O.", "By site, the lowest vibration's kinetic energy is 50% O3, 33% Ti and 11% V.", "Where the gap without exact exchange is narrow or closed, as it is here, HSE06's electronic permittivity can be far off.", "The structure's symmetry forbids piezoelectricity.", "For comparison, the crystal was relaxed again and calculated wholly in PBEsol, with a U of 2.4 eV on V. Its volume there is 1.2% smaller. That gives a mean electronic permittivity of 5.83 and no firm static one, with the lowest vibration at 30i cm⁻¹. That relaxation, and any run in PBEsol with phonons or Berry phases, count in this record's times, but not in its values."]}, "run_times": {"this_property": ["r²SCAN+U finite-difference Γ-point phonons with their ground state (22 atoms, 60 k-points, spin-polarised): 21 min on 16 vCPUs (AMD EPYC).", "r²SCAN+U single point with Berry-phase polarisation, 20 runs (22 atoms, 120 k-points, spin-polarised): 79 s to 3.4 min each on 16 vCPUs (AMD EPYC), summing to 54 min.", "HSE06 single point (22 atoms, 20 k-points, spin-polarised): 3.0 min on 16 vCPUs (AMD EPYC).", "HSE06 DFPT permittivity and Born charges with their ground state (22 atoms, 20 k-points, spin-polarised): 19 min on 32 vCPUs (AMD EPYC).", "PBEsol+U single point, 4 runs (22 atoms, spin-polarised): from 13 s (24 k-points, light settings) to 20 s (36 k-points) on 4 vCPUs (AMD EPYC), summing to 66 s.", "PBEsol+U single point (22 atoms, 144 k-points, spin-polarised): 19 s on 16 vCPUs (AMD EPYC).", "PBEsol+U search for the lowest filling of the orbitals, 2 runs (22 atoms, 12 k-points, spin-polarised, light settings): 8 to 50 s each on 4 vCPUs (AMD EPYC).", "PBEsol+U relaxation (22 atoms, 36 k-points, spin-polarised, 6 steps): 18 s on 16 vCPUs (AMD EPYC).", "PBEsol+U single point with band energies, 2 runs (22 atoms, 144 k-points, spin-polarised): 14 s (bands at 10 k-points) and 22 s (bands at 86 k-points) on 16 vCPUs (AMD EPYC).", "PBEsol+U DFPT Γ-point phonons, permittivity and Born charges with their ground state (22 atoms, 90 k-points, 144-point k-mesh for the field's response in a reduced basis, spin-polarised): 48 min on 16 vCPUs (AMD EPYC).", "Together these used 44 vCPU-hours."]}}